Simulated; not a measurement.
{"formula": "TlBi(SeO4)2", "space_group": "R-3", "property": "electric field gradients and quadrupole couplings", "method": {"name": "r²SCAN", "program": "dft", "known_error": "In our tests on 74 crystals, 83 quadrupole couplings of various elements lay typically 10% from the measured ones, and within 25% four times in five, though small ones can be far off."}, "notes": ["The gradients are for atoms at rest. Vzz is the tensor's principal value of largest size. A coupling is the size of eQVzz/h, for the isotope's tabulated quadrupole moment Q (Stone, IAEA, INDC(NDS)-0833, 2021, and for Bi arXiv:2503.19488). A site's number counts its element's sites in the structure's order. The gradients are calculated with harder PAW data than usual, which can change the gradients at elements other than Bi by about a tenth.", "Spin–orbit coupling is left out, which can move the gradients at and beside Tl and Bi. In our tests it moved some heavy elements' by next to nothing, and Bi's in Bi₂Se₃ by over half.", "The remaining notes are on the crystal's structure and ground state.", "With spin–orbit coupling a gap in r²SCAN is usually too narrow, so it needn't be nearer the real one than the gap without."], "caution": "The crystal's structure or ground state is in some doubt; see the notes after the results.", "structure": {"cell": {"a": 5.305, "c": 24.467}, "sites": [["Tl", "3a", 0, 0, 0], ["Bi", "3b", 0, 0, 0.5], ["Se", "6c", 0, 0, 0.2477], ["O", "6c", 0, 0, 0.3139], ["O", "18f", -0.0036, 0.2916, 0.2239]], "relaxed_in": "r²SCAN", "starting_structure": "a calculated one from the Alexandria database"}, "values": {"sites": {"Tl": {"Vzz_1e21_V_per_m2": 5.01, "asymmetry": 0.0}, "Bi": {"Vzz_1e21_V_per_m2": -3.19, "asymmetry": 0.0, "Vzz_axis": "along c", "isotope": "209Bi", "quadrupole_coupling_size_MHz": 32.5, "highest_NQR_line_MHz": 5.42}, "Se": {"Vzz_1e21_V_per_m2": -6.57, "asymmetry": 0.0}, "O1": {"Vzz_1e21_V_per_m2": 17.6, "asymmetry": 0.0, "isotope": "17O", "quadrupole_coupling_size_MHz": 10.9, "highest_NQR_line_MHz": 3.27}, "O2": {"Vzz_1e21_V_per_m2": 16.8, "asymmetry": 0.23, "isotope": "17O", "quadrupole_coupling_size_MHz": 10.4, "highest_NQR_line_MHz": 3.08}}}, "ground_state": {"method": "r²SCAN", "program": "dft", "energy_above_hull_meV_per_atom": 17, "magnetic_order": "none"}, "notes_on_the_results": {"notes": ["By Löwdin's projections, Bi's p orbital along the axis of Vzz holds 0.46 electrons, and the two across it 0.45 each on average. These counts move charge from anions to cations, so they compare only between sites with like neighbours, and to about 0.03 electron. In our tests an imbalance of under 0.2 electron followed the gradient poorly.", "The remaining notes are on the crystal's structure and ground state.", "The crystal lies 17 meV per atom above another structure of this formula, one built by analogy with a form of TlBiS₂O₈, in space group C2/c.", "Without spin–orbit coupling, a wide gap in r²SCAN of an oxide of Bi is typically within about 10% of the measured edge of absorption."]}, "run_times": {"this_property": ["r²SCAN single point with electric field gradients (12 atoms, 196 k-points, 800 eV cutoff): 36 s on 4 vCPUs (Intel Xeon).", "r²SCAN single point (12 atoms, 196 k-points): 18 s on 4 vCPUs (Intel Xeon).", "Together these used 3.6 vCPU-minutes."]}}